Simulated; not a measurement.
{"material": "amorphous Zr₀.₈Hf₀.₂O₂ on GaN", "family": "amorphous insulators on GaN and silicon carbide", "design": {"channel": "GaN", "host": "Zr", "guest": "Hf", "share": 0.2, "nitrogen": 0}, "what": "one periodic stack of amorphous Zr₀.₈Hf₀.₂O₂ and GaN(0001), with two interfaces", "formula": "Ga120Hf7Zr28H18N120O79", "method": "Quenched from the melt with the learned potential PET-MAD, and partly relaxed in r²SCAN with the channel's inner planes held. The barriers use this stack's line-up, HSE06 edges for the channel, and dielectric-dependent PBE0 edges for the vibrating glass. The channel is two mirrored halves, whose backs are capped with hydrogen and face each other across a gap.", "check_against_measurements": {"summary": "Barriers for holes were compared with 18 photoemission values from three groups, mostly of simple oxides on GaN. A change of insulator within one group's values was 0.63 eV off, against 1.03 eV for predicting no change, but among the metal oxides alone it was hardly better than predicting no change. Barriers for electrons failed the same check (1.6 eV off, no better than no change), and oxynitrides, the interface's own dipole and the other properties are unchecked.", "properties": {"barrier for holes": {"bar": "missed, with an error in a change of 0.63 eV, where 0.5 was allowed and predicting no change gives 1.03", "least_change_taken_as_resolved": "0.65 eV"}}, "failed": {"barrier for electrons": "an error in a change of 1.63 eV, against a bar of 0.50 and 1.60 for predicting no change"}}, "caveats": ["The hybrid's gaps of these glasses can miss those of real films by about 2 eV either way. Silica's is 9.9 eV against a measured 8.9 (Afanas'ev and Stesmans, 2000), and MgO's barriers on GaN are 2.3 eV for holes and 0.1 for electrons, against a measured 1.2 and 2.8 (Supardan and colleagues, 2019)."], "caution": "Some of these results are doubtful; see the notes after them.", "against_photoemission": "This very pair wasn't compared. In the check's ZrO₂ on GaN, the insulator's conduction edge over the channel's valence edge is 0.32 eV below one group's measured value, and the barrier for holes is 0.75 eV above one group's measured value. This design may miss by another amount.", "quench_ps": 13.8, "barriers_ev": {"electrons": 1.127, "holes": 1.246}, "r2scan_gap_at_one_k_point_ev": 2.425, "largest_force_left_ev_angstrom": 0.101, "structure_from_learned_potential": {"lattice_angstrom": [[9.567, 5.524, 0.0], [-9.567, 5.524, 0.0], [0.0, 0.0, 44.479]], "sites_fractional": [["Ga", 0.9994, 0.4975, 0.6286], ["Ga", 0.1647, 0.8325, 0.6299], ["Ga", 0.9974, 0.9915, 0.6292], ["Ga", 0.1591, 0.3234, 0.6301], ["Ga", 0.3285, 0.6652, 0.631], ["Ga", 0.332, 0.1703, 0.6316], ["Ga", 0.4954, 0.5008, 0.6333], ["Ga", 0.667, 0.831, 0.6307], ["Ga", 0.4947, 0.9971, 0.6313], ["Ga", 0.6665, 0.3254, 0.6321], ["Ga", 0.8228, 0.6536, 0.6326], ["Ga", 0.8305, 0.1605, 0.63], ["N", 0.1658, 0.6665, 0.6156], ["N", 0.3313, 0.0026, 0.6165], ["N", 0.1645, 0.1604, 0.6153], ["N", 0.3266, 0.4959, 0.6171], ["N", 0.4976, 0.8313, 0.6171], ["N", 0.5021, 0.3356, 0.6187], ["N", 0.6618, 0.6616, 0.6169], ["N", 0.8312, 0.9953, 0.6156], ["N", 0.6637, 0.1599, 0.6161], ["N", 0.829, 0.4929, 0.6163], ["N", 0.9922, 0.8203, 0.6168], ["N", 0.9958, 0.3279, 0.6161], ["Ga", 0.1672, 0.667, 0.5721], ["Ga", 0.3335, 0.0009, 0.5727], ["Ga", 0.1668, 0.1658, 0.5721], ["Ga", 0.3328, 0.4997, 0.5729], ["Ga", 0.4999, 0.8334, 0.5729], ["Ga", 0.5008, 0.3342, 0.5736], ["Ga", 0.6661, 0.6657, 0.573], ["Ga", 0.8329, 0.9993, 0.5721], ["Ga", 0.6663, 0.166, 0.5725], ["Ga", 0.8322, 0.4993, 0.5726], ["Ga", 0.9986, 0.8308, 0.5727], ["Ga", 0.9995, 0.3323, 0.5722], ["N", 0.0, 0.5, 0.558], ["N", 0.1667, 0.8333, 0.558], ["N", 0.0, 0.0, 0.558], ["N", 0.1667, 0.3333, 0.558], ["N", 0.3333, 0.6667, 0.558], ["N", 0.3333, 0.1667, 0.558], ["N", 0.5, 0.5, 0.558], ["N", 0.6667, 0.8333, 0.558], ["N", 0.5, 0.0, 0.558], ["N", 0.6667, 0.3333, 0.558], ["N", 0.8333, 0.6667, 0.558], ["N", 0.8333, 0.1667, 0.558], ["Ga", 0.0, 0.5, 0.514], ["Ga", 0.1667, 0.8333, 0.514], ["Ga", 0.0, 0.0, 0.514], ["Ga", 0.1667, 0.3333, 0.514], ["Ga", 0.3333, 0.6667, 0.514], ["Ga", 0.3333, 0.1667, 0.514], ["Ga", 0.5, 0.5, 0.514], ["Ga", 0.6667, 0.8333, 0.514], ["Ga", 0.5, 0.0, 0.514], ["Ga", 0.6667, 0.3333, 0.514], ["Ga", 0.8333, 0.6667, 0.514], ["Ga", 0.8333, 0.1667, 0.514], ["N", 0.1667, 0.6667, 0.4996], ["N", 0.3333, 1.0, 0.4996], ["N", 0.1667, 0.1667, 0.4996], ["N", 0.3333, 0.5, 0.4996], ["N", 0.5, 0.8333, 0.4996], ["N", 0.5, 0.3333, 0.4996], ["N", 0.6667, 0.6667, 0.4996], ["N", 0.8333, 1.0, 0.4996], ["N", 0.6667, 0.1667, 0.4996], ["N", 0.8333, 0.5, 0.4996], ["N", 0.0, 0.8333, 0.4996], ["N", 1.0, 0.3333, 0.4996], ["Ga", 0.1667, 0.6667, 0.4556], ["Ga", 0.3333, 1.0, 0.4556], ["Ga", 0.1667, 0.1667, 0.4556], ["Ga", 0.3333, 0.5, 0.4556], ["Ga", 0.5, 0.8333, 0.4556], ["Ga", 0.5, 0.3333, 0.4556], ["Ga", 0.6667, 0.6667, 0.4556], ["Ga", 0.8333, 1.0, 0.4556], ["Ga", 0.6667, 0.1667, 0.4556], ["Ga", 0.8333, 0.5, 0.4556], ["Ga", 0.0, 0.8333, 0.4556], ["Ga", 1.0, 0.3333, 0.4556], ["N", 0.0, 0.5, 0.4412], ["N", 0.1667, 0.8333, 0.4412], ["N", 0.0, 0.0, 0.4412], ["N", 0.1667, 0.3333, 0.4412], ["N", 0.3333, 0.6667, 0.4412], ["N", 0.3333, 0.1667, 0.4412], ["N", 0.5, 0.5, 0.4412], ["N", 0.6667, 0.8333, 0.4412], ["N", 0.5, 0.0, 0.4412], ["N", 0.6667, 0.3333, 0.4412], ["N", 0.8333, 0.6667, 0.4412], ["N", 0.8333, 0.1667, 0.4412], ["Ga", 0.0, 0.5, 0.3972], ["Ga", 0.1667, 0.8333, 0.3972], ["Ga", 0.0, 0.0, 0.3972], ["Ga", 0.1667, 0.3333, 0.3972], ["Ga", 0.3333, 0.6667, 0.3972], ["Ga", 0.3333, 0.1667, 0.3972], ["Ga", 0.5, 0.5, 0.3972], ["Ga", 0.6667, 0.8333, 0.3972], ["Ga", 0.5, 0.0, 0.3972], ["Ga", 0.6667, 0.3333, 0.3972], ["Ga", 0.8333, 0.6667, 0.3972], ["Ga", 0.8333, 0.1667, 0.3972], ["N", 0.1667, 0.6667, 0.3828], ["N", 0.3333, 1.0, 0.3828], ["N", 0.1667, 0.1667, 0.3828], ["N", 0.3333, 0.5, 0.3828], ["N", 0.5, 0.8333, 0.3828], ["N", 0.5, 0.3333, 0.3828], ["N", 0.6667, 0.6667, 0.3828], ["N", 0.8333, 1.0, 0.3828], ["N", 0.6667, 0.1667, 0.3828], ["N", 0.8333, 0.5, 0.3828], ["N", 0.0, 0.8333, 0.3828], ["N", 1.0, 0.3333, 0.3828], ["H", 0.3333, 1.0, 0.3599], ["H", 0.1667, 0.1667, 0.3599], ["H", 0.3333, 0.5, 0.3599], ["H", 0.5, 0.8333, 0.3599], ["H", 0.6667, 0.6667, 0.3599], ["H", 0.6667, 0.1667, 0.3599], ["H", 0.8333, 0.5, 0.3599], ["H", 0.0, 0.8333, 0.3599], ["H", 1.0, 0.3333, 0.3599], ["Ga", 0.0026, 0.5033, 0.9969], ["Ga", 0.1668, 0.8371, 0.9988], ["Ga", 0.0027, 0.0041, 0.0005], ["Ga", 0.1735, 0.3412, 0.0013], ["Ga", 0.3374, 0.6739, 0.0009], ["Ga", 0.3348, 0.1717, 0.9997], ["Ga", 0.5053, 0.505, 0.0017], ["Ga", 0.6676, 0.8373, 0.0013], ["Ga", 0.5011, 0.0029, 0.0016], ["Ga", 0.6657, 0.3355, 0.9997], ["Ga", 0.8366, 0.6699, 0.9998], ["Ga", 0.8344, 0.1688, 0.0015], ["N", 0.1673, 0.6701, 0.0132], ["N", 0.333, 0.0025, 0.0141], ["N", 0.168, 0.172, 0.0147], ["N", 0.3389, 0.5075, 0.0151], ["N", 0.5024, 0.8377, 0.0157], ["N", 0.5006, 0.3359, 0.0148], ["N", 0.6717, 0.6708, 0.015], ["N", 0.8365, 0.0042, 0.0151], ["N", 0.6682, 0.1705, 0.0148], ["N", 0.8354, 0.5015, 0.0131], ["N", 0.0017, 0.836, 0.0146], ["N", 0.003, 0.3386, 0.0137], ["Ga", 0.1662, 0.6669, 0.0576], ["Ga", 0.3328, 1.0, 0.0581], ["Ga", 0.1668, 0.1672, 0.0584], ["Ga", 0.3342, 0.5011, 0.0587], ["Ga", 0.5004, 0.8338, 0.0589], ["Ga", 0.5, 0.3332, 0.0585], ["Ga", 0.6679, 0.6673, 0.0586], ["Ga", 0.8341, 0.0006, 0.0586], ["Ga", 0.6669, 0.1674, 0.0586], ["Ga", 0.8341, 0.5002, 0.0575], ["Ga", 0.0003, 0.8335, 0.0583], ["Ga", 0.0006, 0.3348, 0.058], ["N", 0.0, 0.5, 0.0728], ["N", 0.1667, 0.8333, 0.0728], ["N", 0.0, 0.0, 0.0728], ["N", 0.1667, 0.3333, 0.0728], ["N", 0.3333, 0.6667, 0.0728], ["N", 0.3333, 0.1667, 0.0728], ["N", 0.5, 0.5, 0.0728], ["N", 0.6667, 0.8333, 0.0728], ["N", 0.5, 0.0, 0.0728], ["N", 0.6667, 0.3333, 0.0728], ["N", 0.8333, 0.6667, 0.0728], ["N", 0.8333, 0.1667, 0.0728], ["Ga", 0.0, 0.5, 0.1168], ["Ga", 0.1667, 0.8333, 0.1168], ["Ga", 0.0, 0.0, 0.1168], ["Ga", 0.1667, 0.3333, 0.1168], ["Ga", 0.3333, 0.6667, 0.1168], ["Ga", 0.3333, 0.1667, 0.1168], ["Ga", 0.5, 0.5, 0.1168], ["Ga", 0.6667, 0.8333, 0.1168], ["Ga", 0.5, 0.0, 0.1168], ["Ga", 0.6667, 0.3333, 0.1168], ["Ga", 0.8333, 0.6667, 0.1168], ["Ga", 0.8333, 0.1667, 0.1168], ["N", 0.1667, 0.6667, 0.1312], ["N", 0.3333, 1.0, 0.1312], ["N", 0.1667, 0.1667, 0.1312], ["N", 0.3333, 0.5, 0.1312], ["N", 0.5, 0.8333, 0.1312], ["N", 0.5, 0.3333, 0.1312], ["N", 0.6667, 0.6667, 0.1312], ["N", 0.8333, 1.0, 0.1312], ["N", 0.6667, 0.1667, 0.1312], ["N", 0.8333, 0.5, 0.1312], ["N", 0.0, 0.8333, 0.1312], ["N", 1.0, 0.3333, 0.1312], ["Ga", 0.1667, 0.6667, 0.1752], ["Ga", 0.3333, 1.0, 0.1752], ["Ga", 0.1667, 0.1667, 0.1752], ["Ga", 0.3333, 0.5, 0.1752], ["Ga", 0.5, 0.8333, 0.1752], ["Ga", 0.5, 0.3333, 0.1752], ["Ga", 0.6667, 0.6667, 0.1752], ["Ga", 0.8333, 1.0, 0.1752], ["Ga", 0.6667, 0.1667, 0.1752], ["Ga", 0.8333, 0.5, 0.1752], ["Ga", 0.0, 0.8333, 0.1752], ["Ga", 1.0, 0.3333, 0.1752], ["N", 0.0, 0.5, 0.1896], ["N", 0.1667, 0.8333, 0.1896], ["N", 0.0, 0.0, 0.1896], ["N", 0.1667, 0.3333, 0.1896], ["N", 0.3333, 0.6667, 0.1896], ["N", 0.3333, 0.1667, 0.1896], ["N", 0.5, 0.5, 0.1896], ["N", 0.6667, 0.8333, 0.1896], ["N", 0.5, 0.0, 0.1896], ["N", 0.6667, 0.3333, 0.1896], ["N", 0.8333, 0.6667, 0.1896], ["N", 0.8333, 0.1667, 0.1896], ["Ga", 0.0, 0.5, 0.2336], ["Ga", 0.1667, 0.8333, 0.2336], ["Ga", 0.0, 0.0, 0.2336], ["Ga", 0.1667, 0.3333, 0.2336], ["Ga", 0.3333, 0.6667, 0.2336], ["Ga", 0.3333, 0.1667, 0.2336], ["Ga", 0.5, 0.5, 0.2336], ["Ga", 0.6667, 0.8333, 0.2336], ["Ga", 0.5, 0.0, 0.2336], ["Ga", 0.6667, 0.3333, 0.2336], ["Ga", 0.8333, 0.6667, 0.2336], ["Ga", 0.8333, 0.1667, 0.2336], ["N", 0.1667, 0.6667, 0.248], ["N", 0.3333, 1.0, 0.248], ["N", 0.1667, 0.1667, 0.248], ["N", 0.3333, 0.5, 0.248], ["N", 0.5, 0.8333, 0.248], ["N", 0.5, 0.3333, 0.248], ["N", 0.6667, 0.6667, 0.248], ["N", 0.8333, 1.0, 0.248], ["N", 0.6667, 0.1667, 0.248], ["N", 0.8333, 0.5, 0.248], ["N", 0.0, 0.8333, 0.248], ["N", 1.0, 0.3333, 0.248], ["H", 0.3333, 1.0, 0.2709], ["H", 0.1667, 0.1667, 0.2709], ["H", 0.3333, 0.5, 0.2709], ["H", 0.5, 0.8333, 0.2709], ["H", 0.6667, 0.6667, 0.2709], ["H", 0.6667, 0.1667, 0.2709], ["H", 0.8333, 0.5, 0.2709], ["H", 0.0, 0.8333, 0.2709], ["H", 1.0, 0.3333, 0.2709], ["O", 0.1958, 0.703, 0.9108], ["Zr", 0.1547, 0.6721, 0.6996], ["Zr", 0.1573, 0.5771, 0.8738], ["O", 0.1899, 0.3792, 0.9598], ["Zr", 0.6383, 0.8014, 0.8773], ["O", 0.6984, 0.2978, 0.6727], ["Zr", 0.014, 0.2903, 0.9324], ["O", 0.7659, 0.5917, 0.6726], ["O", 0.1036, 0.2705, 0.7253], ["O", 0.5399, 0.6269, 0.8443], ["O", 0.5708, 0.8807, 0.8415], ["O", 0.3409, 0.9963, 0.9111], ["O", 0.6834, 0.8452, 0.9608], ["Hf", 0.3025, 0.3502, 0.7004], ["Zr", 0.4001, 0.8536, 0.9262], ["O", 0.6742, 0.6689, 0.9085], ["O", 0.4868, 0.1163, 0.726], ["O", 0.1844, 0.4436, 0.9044], ["Hf", 0.0027, 0.6593, 0.9284], ["O", 0.4952, 0.123, 0.7838], ["O", 0.6666, 0.2157, 0.8476], ["Zr", 0.9625, 0.3029, 0.7492], ["O", 0.5808, 0.9962, 0.9051], ["Hf", 0.1825, 0.0183, 0.9326], ["O", 0.8535, 0.2807, 0.9067], ["O", 0.8275, 0.1343, 0.6723], ["O", 0.8235, 0.0981, 0.7303], ["O", 0.0791, 0.1896, 0.8485], ["O", 0.5483, 0.7212, 0.7834], ["Zr", 0.411, 0.684, 0.8198], ["O", 0.7434, 0.5089, 0.7342], ["O", 0.2945, 0.5061, 0.7915], ["Zr", 0.4241, 0.1432, 0.8762], ["O", 0.0837, 0.8991, 0.8476], ["O", 0.2297, 0.117, 0.8873], ["O", 0.8826, 0.9103, 0.7247], ["O", 0.0021, 0.4476, 0.7857], ["O", 0.1967, 0.8495, 0.6712], ["O", 0.0209, 0.4961, 0.7272], ["Hf", 0.5755, 0.4779, 0.8296], ["O", 0.0038, 0.9913, 0.959], ["O", 0.0122, 0.5098, 0.6696], ["Hf", 0.4952, 0.7055, 0.6974], ["O", 0.6444, 0.0075, 0.7801], ["O", 0.8111, 0.5027, 0.9145], ["O", 0.8139, 0.9518, 0.899], ["O", 0.363, 0.6937, 0.9593], ["O", 0.0272, 0.6809, 0.8134], ["O", 0.8248, 0.8316, 0.8537], ["Zr", 0.722, 0.8976, 0.7585], ["O", 0.9814, 0.6855, 0.7031], ["Zr", 0.4479, 0.5302, 0.7609], ["Zr", 0.8984, 0.6991, 0.8453], ["Zr", 0.5758, 0.302, 0.7562], ["O", 0.4444, 0.7074, 0.9026], ["Zr", 0.2132, 0.8629, 0.82], ["O", 0.8361, 0.1806, 0.9593], ["O", 0.6233, 0.6871, 0.7315], ["O", 0.156, 0.84, 0.9565], ["O", 0.7292, 0.3709, 0.7858], ["O", 0.5102, 0.416, 0.787], ["O", 0.5121, 0.5134, 0.9599], ["O", 0.0097, 0.5122, 0.9549], ["Zr", 0.2464, 0.3164, 0.8768], ["O", 0.5946, 0.2728, 0.9019], ["O", 0.9396, 0.7409, 0.7551], ["O", 0.016, 0.224, 0.7845], ["Zr", 0.442, 0.9481, 0.7567], ["Zr", 0.8427, 0.4581, 0.6986], ["O", 0.8444, 0.6751, 0.9574], ["Zr", 0.6652, 0.1121, 0.7001], ["Hf", 0.0005, 0.0046, 0.8731], ["Zr", 0.9715, 0.0987, 0.6972], ["O", 0.0025, 0.859, 0.9081], ["O", 0.3247, 0.683, 0.6737], ["Zr", 0.8895, 0.5594, 0.7792], ["O", 0.7718, 0.6127, 0.8085], ["O", 0.3382, 0.1942, 0.6742], ["Zr", 0.8147, 0.7075, 0.7122], ["O", 0.4325, 0.3551, 0.7335], ["O", 0.7209, 0.5014, 0.8597], ["O", 0.6579, 0.8097, 0.672], ["O", 0.3936, 0.0132, 0.8424], ["O", 0.5523, 0.8949, 0.7244], ["O", 0.1382, 0.2774, 0.6704], ["O", 0.7604, 0.2849, 0.7288], ["Zr", 0.8218, 0.8369, 0.9358], ["O", 0.8832, 0.9377, 0.7829], ["O", 0.9853, 0.9688, 0.6696], ["Zr", 0.304, 0.0206, 0.698], ["Zr", 0.6205, 0.4635, 0.9265], ["O", 0.3102, 0.1634, 0.9592], ["Zr", 0.0903, 0.3677, 0.815], ["Zr", 0.8079, 0.3841, 0.8743], ["O", 0.6419, 0.3212, 0.9583], ["Zr", 0.5758, 0.0527, 0.8201], ["O", 0.2672, 0.7203, 0.8436], ["O", 0.9864, 0.6113, 0.8766], ["O", 0.067, 0.1723, 0.9088], ["O", 0.3739, 0.8381, 0.7955], ["O", 0.4192, 0.3081, 0.8522], ["O", 0.2761, 0.8413, 0.7274], ["Hf", 0.0412, 0.9438, 0.7598], ["O", 0.1658, 0.0467, 0.723], ["O", 0.4513, 0.51, 0.6743], ["O", 0.986, 0.4065, 0.8506], ["O", 0.2576, 0.4788, 0.8481], ["Zr", 0.3678, 0.5379, 0.9342], ["O", 0.5111, 0.0056, 0.96], ["O", 0.4179, 0.4123, 0.9073], ["Zr", 0.6648, 0.1646, 0.9332], ["O", 0.1983, 0.9547, 0.7836], ["O", 0.4925, 0.0169, 0.6728], ["O", 0.3404, 0.5358, 0.7238]]}, "structure_after_r2scan": {"lattice_angstrom": [[9.567, 5.524, 0.0], [-9.567, 5.524, 0.0], [0.0, 0.0, 44.479]], "sites_fractional": [["Ga", 0.0002, 0.4975, 0.6287], ["Ga", 0.1657, 0.8325, 0.6299], ["Ga", 0.9978, 0.9914, 0.629], ["Ga", 0.1602, 0.3232, 0.6298], ["Ga", 0.3296, 0.6651, 0.631], ["Ga", 0.3328, 0.1698, 0.6312], ["Ga", 0.4959, 0.5003, 0.633], ["Ga", 0.6675, 0.8307, 0.6303], ["Ga", 0.4959, 0.9974, 0.6311], ["Ga", 0.6677, 0.3257, 0.632], ["Ga", 0.8236, 0.654, 0.6327], ["Ga", 0.8311, 0.1603, 0.6298], ["N", 0.1668, 0.6666, 0.6157], ["N", 0.3321, 0.0023, 0.6165], ["N", 0.1652, 0.16, 0.6152], ["N", 0.3273, 0.4959, 0.6171], ["N", 0.4981, 0.8312, 0.617], ["N", 0.5031, 0.3355, 0.6185], ["N", 0.6626, 0.6613, 0.6168], ["N", 0.832, 0.9955, 0.6154], ["N", 0.6646, 0.1604, 0.616], ["N", 0.8302, 0.4934, 0.6164], ["N", 0.9931, 0.8205, 0.6168], ["N", 0.9966, 0.3281, 0.6161], ["Ga", 0.1673, 0.6671, 0.5721], ["Ga", 0.3335, 0.0009, 0.5726], ["Ga", 0.1669, 0.1657, 0.572], ["Ga", 0.3329, 0.4998, 0.5729], ["Ga", 0.4999, 0.8334, 0.5729], ["Ga", 0.5009, 0.3343, 0.5735], ["Ga", 0.6662, 0.6656, 0.5729], ["Ga", 0.833, 0.9994, 0.572], ["Ga", 0.6664, 0.166, 0.5725], ["Ga", 0.8324, 0.4995, 0.5727], ["Ga", 0.9986, 0.8307, 0.5727], ["Ga", 0.9996, 0.3324, 0.5722], ["N", 0.0, 0.5, 0.558], ["N", 0.1667, 0.8333, 0.558], ["N", 0.0, 0.0, 0.558], ["N", 0.1667, 0.3333, 0.558], ["N", 0.3333, 0.6667, 0.558], ["N", 0.3333, 0.1667, 0.558], ["N", 0.5, 0.5, 0.558], ["N", 0.6667, 0.8333, 0.558], ["N", 0.5, 0.0, 0.558], ["N", 0.6667, 0.3333, 0.558], ["N", 0.8333, 0.6667, 0.558], ["N", 0.8333, 0.1667, 0.558], ["Ga", 0.0, 0.5, 0.514], ["Ga", 0.1667, 0.8333, 0.514], ["Ga", 0.0, 0.0, 0.514], ["Ga", 0.1667, 0.3333, 0.514], ["Ga", 0.3333, 0.6667, 0.514], ["Ga", 0.3333, 0.1667, 0.514], ["Ga", 0.5, 0.5, 0.514], ["Ga", 0.6667, 0.8333, 0.514], ["Ga", 0.5, 0.0, 0.514], ["Ga", 0.6667, 0.3333, 0.514], ["Ga", 0.8333, 0.6667, 0.514], ["Ga", 0.8333, 0.1667, 0.514], ["N", 0.1667, 0.6667, 0.4996], ["N", 0.3333, 1.0, 0.4996], ["N", 0.1667, 0.1667, 0.4996], ["N", 0.3333, 0.5, 0.4996], ["N", 0.5, 0.8333, 0.4996], ["N", 0.5, 0.3333, 0.4996], ["N", 0.6667, 0.6667, 0.4996], ["N", 0.8333, 1.0, 0.4996], ["N", 0.6667, 0.1667, 0.4996], ["N", 0.8333, 0.5, 0.4996], ["N", 0.0, 0.8333, 0.4996], ["N", 1.0, 0.3333, 0.4996], ["Ga", 0.1667, 0.6667, 0.4556], ["Ga", 0.3333, 1.0, 0.4556], ["Ga", 0.1667, 0.1667, 0.4556], ["Ga", 0.3333, 0.5, 0.4556], ["Ga", 0.5, 0.8333, 0.4556], ["Ga", 0.5, 0.3333, 0.4556], ["Ga", 0.6667, 0.6667, 0.4556], ["Ga", 0.8333, 1.0, 0.4556], ["Ga", 0.6667, 0.1667, 0.4556], ["Ga", 0.8333, 0.5, 0.4556], ["Ga", 0.0, 0.8333, 0.4556], ["Ga", 1.0, 0.3333, 0.4556], ["N", 0.0, 0.5, 0.4412], ["N", 0.1667, 0.8333, 0.4412], ["N", 0.0, 0.0, 0.4412], ["N", 0.1667, 0.3333, 0.4412], ["N", 0.3333, 0.6667, 0.4412], ["N", 0.3333, 0.1667, 0.4412], ["N", 0.5, 0.5, 0.4412], ["N", 0.6667, 0.8333, 0.4412], ["N", 0.5, 0.0, 0.4412], ["N", 0.6667, 0.3333, 0.4412], ["N", 0.8333, 0.6667, 0.4412], ["N", 0.8333, 0.1667, 0.4412], ["Ga", 0.0, 0.5, 0.3972], ["Ga", 0.1667, 0.8333, 0.3972], ["Ga", 0.0, 0.0, 0.3972], ["Ga", 0.1667, 0.3333, 0.3972], ["Ga", 0.3333, 0.6667, 0.3972], ["Ga", 0.3333, 0.1667, 0.3972], ["Ga", 0.5, 0.5, 0.3972], ["Ga", 0.6667, 0.8333, 0.3972], ["Ga", 0.5, 0.0, 0.3972], ["Ga", 0.6667, 0.3333, 0.3972], ["Ga", 0.8333, 0.6667, 0.3972], ["Ga", 0.8333, 0.1667, 0.3972], ["N", 0.1667, 0.6667, 0.3828], ["N", 0.3333, 1.0, 0.3828], ["N", 0.1667, 0.1667, 0.3828], ["N", 0.3333, 0.5, 0.3828], ["N", 0.5, 0.8333, 0.3828], ["N", 0.5, 0.3333, 0.3828], ["N", 0.6667, 0.6667, 0.3828], ["N", 0.8333, 1.0, 0.3828], ["N", 0.6667, 0.1667, 0.3828], ["N", 0.8333, 0.5, 0.3828], ["N", 0.0, 0.8333, 0.3828], ["N", 1.0, 0.3333, 0.3828], ["H", 0.3333, 1.0, 0.3599], ["H", 0.1667, 0.1667, 0.3599], ["H", 0.3333, 0.5, 0.3599], ["H", 0.5, 0.8333, 0.3599], ["H", 0.6667, 0.6667, 0.3599], ["H", 0.6667, 0.1667, 0.3599], ["H", 0.8333, 0.5, 0.3599], ["H", 0.0, 0.8333, 0.3599], ["H", 1.0, 0.3333, 0.3599], ["Ga", 0.0032, 0.5054, 0.9972], ["Ga", 0.1677, 0.8383, 0.9984], ["Ga", 0.0031, 0.0042, 0.0003], ["Ga", 0.173, 0.3417, 0.0011], ["Ga", 0.3381, 0.6746, 0.0005], ["Ga", 0.3347, 0.1718, 0.9994], ["Ga", 0.5053, 0.5054, 0.0014], ["Ga", 0.6689, 0.838, 0.0011], ["Ga", 0.5016, 0.0032, 0.0014], ["Ga", 0.6666, 0.3364, 0.9998], ["Ga", 0.8369, 0.6703, 0.9995], ["Ga", 0.8359, 0.1696, 0.0015], ["N", 0.1689, 0.6718, 0.0132], ["N", 0.3338, 0.0033, 0.0139], ["N", 0.1683, 0.1725, 0.0145], ["N", 0.339, 0.5078, 0.0148], ["N", 0.5033, 0.8382, 0.0154], ["N", 0.501, 0.3364, 0.0146], ["N", 0.6719, 0.6711, 0.0148], ["N", 0.8374, 0.0049, 0.0151], ["N", 0.6692, 0.1711, 0.0146], ["N", 0.8358, 0.5027, 0.0133], ["N", 0.0025, 0.8365, 0.0144], ["N", 0.0035, 0.3399, 0.0137], ["Ga", 0.1665, 0.6674, 0.0575], ["Ga", 0.3327, 0.0, 0.0579], ["Ga", 0.1668, 0.1672, 0.0582], ["Ga", 0.3342, 0.5012, 0.0586], ["Ga", 0.5004, 0.8338, 0.0588], ["Ga", 0.4999, 0.3333, 0.0583], ["Ga", 0.6679, 0.6673, 0.0584], ["Ga", 0.8342, 0.0006, 0.0586], ["Ga", 0.6669, 0.1674, 0.0584], ["Ga", 0.834, 0.5005, 0.0576], ["Ga", 0.0004, 0.8335, 0.0581], ["Ga", 0.0006, 0.3349, 0.058], ["N", 0.0, 0.5, 0.0728], ["N", 0.1667, 0.8333, 0.0728], ["N", 0.0, 0.0, 0.0728], ["N", 0.1667, 0.3333, 0.0728], ["N", 0.3333, 0.6667, 0.0728], ["N", 0.3333, 0.1667, 0.0728], ["N", 0.5, 0.5, 0.0728], ["N", 0.6667, 0.8333, 0.0728], ["N", 0.5, 0.0, 0.0728], ["N", 0.6667, 0.3333, 0.0728], ["N", 0.8333, 0.6667, 0.0728], ["N", 0.8333, 0.1667, 0.0728], ["Ga", 0.0, 0.5, 0.1168], ["Ga", 0.1667, 0.8333, 0.1168], ["Ga", 0.0, 0.0, 0.1168], ["Ga", 0.1667, 0.3333, 0.1168], ["Ga", 0.3333, 0.6667, 0.1168], ["Ga", 0.3333, 0.1667, 0.1168], ["Ga", 0.5, 0.5, 0.1168], ["Ga", 0.6667, 0.8333, 0.1168], ["Ga", 0.5, 0.0, 0.1168], ["Ga", 0.6667, 0.3333, 0.1168], ["Ga", 0.8333, 0.6667, 0.1168], ["Ga", 0.8333, 0.1667, 0.1168], ["N", 0.1667, 0.6667, 0.1312], ["N", 0.3333, 1.0, 0.1312], ["N", 0.1667, 0.1667, 0.1312], ["N", 0.3333, 0.5, 0.1312], ["N", 0.5, 0.8333, 0.1312], ["N", 0.5, 0.3333, 0.1312], ["N", 0.6667, 0.6667, 0.1312], ["N", 0.8333, 1.0, 0.1312], ["N", 0.6667, 0.1667, 0.1312], ["N", 0.8333, 0.5, 0.1312], ["N", 0.0, 0.8333, 0.1312], ["N", 1.0, 0.3333, 0.1312], ["Ga", 0.1667, 0.6667, 0.1752], ["Ga", 0.3333, 1.0, 0.1752], ["Ga", 0.1667, 0.1667, 0.1752], ["Ga", 0.3333, 0.5, 0.1752], ["Ga", 0.5, 0.8333, 0.1752], ["Ga", 0.5, 0.3333, 0.1752], ["Ga", 0.6667, 0.6667, 0.1752], ["Ga", 0.8333, 1.0, 0.1752], ["Ga", 0.6667, 0.1667, 0.1752], ["Ga", 0.8333, 0.5, 0.1752], ["Ga", 0.0, 0.8333, 0.1752], ["Ga", 1.0, 0.3333, 0.1752], ["N", 0.0, 0.5, 0.1896], ["N", 0.1667, 0.8333, 0.1896], ["N", 0.0, 0.0, 0.1896], ["N", 0.1667, 0.3333, 0.1896], ["N", 0.3333, 0.6667, 0.1896], ["N", 0.3333, 0.1667, 0.1896], ["N", 0.5, 0.5, 0.1896], ["N", 0.6667, 0.8333, 0.1896], ["N", 0.5, 0.0, 0.1896], ["N", 0.6667, 0.3333, 0.1896], ["N", 0.8333, 0.6667, 0.1896], ["N", 0.8333, 0.1667, 0.1896], ["Ga", 0.0, 0.5, 0.2336], ["Ga", 0.1667, 0.8333, 0.2336], ["Ga", 0.0, 0.0, 0.2336], ["Ga", 0.1667, 0.3333, 0.2336], ["Ga", 0.3333, 0.6667, 0.2336], ["Ga", 0.3333, 0.1667, 0.2336], ["Ga", 0.5, 0.5, 0.2336], ["Ga", 0.6667, 0.8333, 0.2336], ["Ga", 0.5, 0.0, 0.2336], ["Ga", 0.6667, 0.3333, 0.2336], ["Ga", 0.8333, 0.6667, 0.2336], ["Ga", 0.8333, 0.1667, 0.2336], ["N", 0.1667, 0.6667, 0.248], ["N", 0.3333, 1.0, 0.248], ["N", 0.1667, 0.1667, 0.248], ["N", 0.3333, 0.5, 0.248], ["N", 0.5, 0.8333, 0.248], ["N", 0.5, 0.3333, 0.248], ["N", 0.6667, 0.6667, 0.248], ["N", 0.8333, 1.0, 0.248], ["N", 0.6667, 0.1667, 0.248], ["N", 0.8333, 0.5, 0.248], ["N", 0.0, 0.8333, 0.248], ["N", 1.0, 0.3333, 0.248], ["H", 0.3333, 1.0, 0.2709], ["H", 0.1667, 0.1667, 0.2709], ["H", 0.3333, 0.5, 0.2709], ["H", 0.5, 0.8333, 0.2709], ["H", 0.6667, 0.6667, 0.2709], ["H", 0.6667, 0.1667, 0.2709], ["H", 0.8333, 0.5, 0.2709], ["H", 0.0, 0.8333, 0.2709], ["H", 1.0, 0.3333, 0.2709], ["O", 0.1985, 0.7026, 0.9101], ["Zr", 0.156, 0.6718, 0.6998], ["Zr", 0.1598, 0.5727, 0.8736], ["O", 0.1874, 0.3758, 0.9595], ["Zr", 0.6411, 0.7965, 0.8768], ["O", 0.7013, 0.3002, 0.6725], ["Zr", 0.0156, 0.2781, 0.9315], ["O", 0.7696, 0.594, 0.6729], ["O", 0.1044, 0.2712, 0.7245], ["O", 0.5421, 0.6231, 0.8436], ["O", 0.5709, 0.8771, 0.8415], ["O", 0.3433, 0.9969, 0.9109], ["O", 0.6861, 0.8452, 0.9607], ["Hf", 0.3033, 0.3499, 0.7001], ["Zr", 0.4016, 0.8533, 0.9259], ["O", 0.6749, 0.6678, 0.9083], ["O", 0.4883, 0.1165, 0.7256], ["O", 0.1837, 0.4353, 0.9039], ["Hf", 0.0057, 0.6615, 0.9279], ["O", 0.4967, 0.123, 0.7834], ["O", 0.6612, 0.209, 0.8486], ["Zr", 0.965, 0.303, 0.749], ["O", 0.5816, 0.9989, 0.9052], ["Hf", 0.1846, 0.0224, 0.9316], ["O", 0.8576, 0.2793, 0.907], ["O", 0.8271, 0.1338, 0.6719], ["O", 0.825, 0.1001, 0.7298], ["O", 0.0813, 0.1866, 0.8483], ["O", 0.5486, 0.7224, 0.7826], ["Zr", 0.414, 0.683, 0.8195], ["O", 0.7449, 0.5104, 0.7344], ["O", 0.2958, 0.5092, 0.7907], ["Zr", 0.4323, 0.1415, 0.8757], ["O", 0.0843, 0.8945, 0.8469], ["O", 0.2351, 0.1132, 0.8852], ["O", 0.8839, 0.9123, 0.7247], ["O", 0.9972, 0.4407, 0.7857], ["O", 0.1979, 0.8496, 0.6711], ["O", 0.0218, 0.4975, 0.7275], ["Hf", 0.5793, 0.4761, 0.8285], ["O", 0.0037, 0.9935, 0.9587], ["O", 0.0128, 0.5094, 0.6697], ["Hf", 0.4973, 0.7065, 0.6971], ["O", 0.6474, 0.0095, 0.7798], ["O", 0.813, 0.5052, 0.9135], ["O", 0.8156, 0.9499, 0.8983], ["O", 0.3627, 0.6913, 0.9589], ["O", 0.0274, 0.6776, 0.8122], ["O", 0.8265, 0.8266, 0.8535], ["Zr", 0.7224, 0.8977, 0.7583], ["O", 0.9842, 0.6866, 0.7034], ["Zr", 0.4483, 0.5312, 0.7603], ["Zr", 0.9006, 0.6946, 0.8445], ["Zr", 0.575, 0.3021, 0.756], ["O", 0.4444, 0.7053, 0.902], ["Zr", 0.2139, 0.859, 0.8192], ["O", 0.8395, 0.1793, 0.9593], ["O", 0.6239, 0.6867, 0.7309], ["O", 0.1578, 0.8428, 0.956], ["O", 0.7248, 0.3738, 0.7865], ["O", 0.5079, 0.4153, 0.7863], ["O", 0.5112, 0.5126, 0.9596], ["O", 0.0105, 0.5213, 0.9557], ["Zr", 0.2533, 0.3125, 0.8757], ["O", 0.599, 0.2732, 0.9024], ["O", 0.9408, 0.7446, 0.7549], ["O", 0.0274, 0.2267, 0.7833], ["Zr", 0.4443, 0.9491, 0.7564], ["Zr", 0.8441, 0.4603, 0.6987], ["O", 0.8437, 0.675, 0.9571], ["Zr", 0.6664, 0.1147, 0.6999], ["Hf", 0.0034, 0.0003, 0.872], ["Zr", 0.9711, 0.099, 0.6967], ["O", 0.0048, 0.858, 0.908], ["O", 0.3266, 0.6836, 0.6735], ["Zr", 0.8889, 0.5582, 0.7783], ["O", 0.7736, 0.6162, 0.8076], ["O", 0.3391, 0.1926, 0.6737], ["Zr", 0.8169, 0.7091, 0.7126], ["O", 0.432, 0.3534, 0.733], ["O", 0.7251, 0.4963, 0.8577], ["O", 0.6574, 0.8107, 0.6714], ["O", 0.3925, 0.0084, 0.8419], ["O", 0.554, 0.895, 0.7241], ["O", 0.1393, 0.2764, 0.67], ["O", 0.7608, 0.2871, 0.7288], ["Zr", 0.8238, 0.8373, 0.9355], ["O", 0.8837, 0.9405, 0.7828], ["O", 0.9836, 0.968, 0.6693], ["Zr", 0.305, 0.0207, 0.6978], ["Zr", 0.6228, 0.4628, 0.9267], ["O", 0.3118, 0.1632, 0.959], ["Zr", 0.0931, 0.3667, 0.8147], ["Zr", 0.8106, 0.3816, 0.8745], ["O", 0.6473, 0.324, 0.9584], ["Zr", 0.5749, 0.0485, 0.82], ["O", 0.264, 0.712, 0.8422], ["O", 0.9895, 0.6074, 0.8759], ["O", 0.0753, 0.1622, 0.9091], ["O", 0.3792, 0.841, 0.7955], ["O", 0.4251, 0.307, 0.8518], ["O", 0.2782, 0.8418, 0.7273], ["Hf", 0.0425, 0.9472, 0.7597], ["O", 0.1672, 0.0484, 0.7226], ["O", 0.4528, 0.5099, 0.6739], ["O", 0.9874, 0.402, 0.8505], ["O", 0.2607, 0.4742, 0.8477], ["Zr", 0.3668, 0.5351, 0.9337], ["O", 0.5126, 0.0056, 0.96], ["O", 0.4203, 0.4109, 0.9071], ["Zr", 0.6674, 0.165, 0.9336], ["O", 0.1977, 0.9524, 0.7832], ["O", 0.4945, 0.0187, 0.6724], ["O", 0.3411, 0.5355, 0.7232]]}, "definitions": "The barrier for holes is the channel's valence edge less the insulator's, and that for electrons is the insulator's conduction edge less the channel's. By our own rule, the glass's valence edge passes over one filled level for every 20 anions, which in oxides usually puts it 0.2 to 0.7 eV under the highest, and with nitrogen can put it further. Its conduction edge passes over up to as many empty levels that are spread over fewer than ten atoms.", "notes_on_the_results": {"known_limit": "Against 12 measured cases on GaN and SiC, ten of this method's conduction edges were within about 0.8 eV, as often high as low. MgO's was about 3 eV too low, and that of an oxide of Al and Ti 1.5 eV too high. So a change in the barrier for electrons between insulators was no better than predicting none. "}, "run_times": ["r²SCAN and HSE06 on the channel's crystal (4 atoms): 11 s on 16 vCPUs (Intel Xeon).", "melt, quench and vibrations of the glass with PET-MAD, 6 runs (105 atoms): 776 to 2,480 s each on 4 vCPUs (AMD EPYC, Intel Xeon).", "r²SCAN relaxation of the glass in the DFT code, 6 runs (105 atoms): 126 to 591 s each on 16 vCPUs (AMD EPYC, Intel Xeon).", "levels of the glass in the DFT code, once with HSE06 and twice with dielectric-dependent PBE0, 6 runs (105 atoms): 230 to 538 s each on 16 vCPUs (AMD EPYC, Intel Xeon).", "melt and quench of the insulator on the channel with PET-MAD, 10 runs (282 atoms): 993 to 2,951 s each on 16 vCPUs (AMD EPYC).", "r²SCAN relaxation of the stack in the DFT code, 10 runs (372 atoms): 330 to 698 s each on 16 vCPUs (AMD EPYC, Intel Xeon)."]}